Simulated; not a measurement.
{"series": "infrared bands: on bare Ge(100), with buckled dimers (p(2×2)): HfL₄ dissociates at its bond to L", "what_changes": "the ligand L", "about": "These values are gathered from the members' own records, and the series may have further members that aren't given here. A pair of members is compared in the methods that have both. The methods disagree on it if two put it in opposite orders, each by more than any stated margin, and it's otherwise too close to tell if one is within that margin. Signs are counted likewise. A percentage is null where the mean size is within the margin. Agreement between methods doesn't show that they're right.", "quantities": [{"quantity": "the harmonic wavenumber of the mean umbrella of CH₃ on N, after the step, in cm⁻¹", "methods_and_checks": ["Plane-wave PAW DFT on slabs in VASP 6.6.1, with each method's force constants at its own minimum, for the atoms around the named group alone. In the quantity's name, M stands for an added group's central atom, A for one of the face's own atoms other than C, N, O or a chalcogen, and Hal for a halogen. A mean is over r²SCAN+rVV10's modes of that motion, by our code's assignment, whatever their phase or intensity, so neither it nor a highest mode need be where a member's band peaks. The other methods' modes are matched to those. Anharmonicity, which these values lack, lowers a stretch of H by about 4%, or more if it's hydrogen-bonded. Against 31 measured bands of groups on semiconductors, r²SCAN+rVV10's wavenumbers (with anharmonicity for stretches of H, and otherwise harmonic) are a median 0.6% off, or 12 cm⁻¹, with 12 too high. 30 are within 6%, and the worst is 7% off. Of 23 differences of 20 cm⁻¹ or more between like bands, 23 have the right sign, and their median error is 30%. That passed our marks, which were a median of 2.5%, nine in ten within 6%, four signs in five, and differences to 50%."], "members": [{"member": "NEtMe", "r²SCAN+rVV10": 1426.0, "rev-vdW-DF2": 1386.0, "PBEsol": 1361.0}, {"member": "NMe₂", "r²SCAN+rVV10": 1428.0, "rev-vdW-DF2": 1386.0, "PBEsol": 1362.0}], "agreement": {"margin": 10.0, "all methods": {"on_each_member's_sign": {"agree": 2, "disagree": 0}, "on_each_pair's_order": {"agree": 0, "disagree": 0, "too_close_to_tell": 1}}, "rev-vdW-DF2 against r²SCAN+rVV10": {"on_each_member's_sign": {"agree": 2, "disagree": 0}, "on_each_pair's_order": {"agree": 0, "disagree": 0, "too_close_to_tell": 1}, "mean_difference": -41.0, "mean_absolute_difference_as_percent_of_the_mean_size": 2.9, "mean_absolute_difference_in_changes_between_members_as_percent_of_their_mean_size": null}, "PBEsol against r²SCAN+rVV10": {"on_each_member's_sign": {"agree": 2, "disagree": 0}, "on_each_pair's_order": {"agree": 0, "disagree": 0, "too_close_to_tell": 1}, "mean_difference": -65.5, "mean_absolute_difference_as_percent_of_the_mean_size": 4.6, "mean_absolute_difference_in_changes_between_members_as_percent_of_their_mean_size": null}}}]}